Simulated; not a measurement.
{"formula": "MgPdBi", "space_group": "F-43m", "property": "phonon-limited electrical resistivity", "method": {"name": "Harmonic phonons and their coupling to the electrons by linear response in PBEsol, with spin–orbit coupling, and then the Boltzmann equation, whose result our own script scales to the converged plasma energy", "program": "dft", "known_error": "In our tests on 16 heavy metals it gave 0.6 to 1.3 times the measured resistivities, and typically 0.85 times."}, "notes": ["The mesh of phonons stands for a supercell 14 Å wide. The electrons' smearing of 0.4 eV, with which the phonons were calculated, can hide a weak charge-density wave. For the sums over the Fermi surface, the phonons and their coupling were interpolated onto a much denser mesh.", "The wire is a square one along an edge of the cubic cell, whose walls scatter every electron diffusely. Wires in other directions may differ: in our two tests on cubic metals, they gave up to 7% more in NiAl, and about twice as much in ReO₃.", "In our tests on 19 superconductors, which were without spin–orbit coupling, λ in PBEsol missed the value inferred from experiment by a factor of 1.4 on average.", "It's in PBEsol since we don't run r²SCAN's linear response with spin–orbit coupling."], "caution": "Some of these results are doubtful; see the notes after them.", "values": {"resistivity_300K_microohm_cm": 13, "resistivity_rise_300K_percent_per_K": 0.35, "resistivity_77K_microohm_cm": 2.6, "resistivity_of_8nm_wire_along_best_of_three_axes_300K_microohm_cm": 25, "current_weighted_mean_free_path_300K_nm": 12, "drude_lifetime_300K_fs": 14, "electronic_thermal_conductivity_by_wiedemann_franz_300K_W_per_m_K": 55, "plasma_energy_eV": 5.1, "root_mean_square_fermi_speed_1e6_m_per_s": 0.78, "states_of_both_spins_at_fermi_level_per_eV_per_atom": 0.36, "electron_phonon_coupling_lambda": 0.31, "transport_electron_phonon_coupling": 0.3, "phonon_energy_below_which_half_of_the_transport_coupling_lies_meV": 11, "phonon_energy_below_which_half_of_the_resistivity_at_77K_lies_meV": 9.7}, "structure": {"cell": {"a": 6.461}, "sites": [["Mg", "4a", 0, 0, 0], ["Pd", "4c", 0.25, 0.25, 0.25], ["Bi", "4b", 0.5, 0.5, 0.5]], "relaxed_in": "r²SCAN", "starting_structure": "a calculated one, made by putting other elements into a structure from the Materials Project or the Crystallography Open Database and relaxing it with the learned potential PET-OMat"}, "ground_state": {"method": "r²SCAN", "program": "dft", "energy_above_hull_meV_per_atom": 0, "magnetic_order": "none"}, "notes_on_the_results": {"notes": ["The values aren't for the structure given, but for the one to which it relaxes again in PBEsol without spin–orbit coupling, where its volume is 1.4% smaller.", "In μΩ cm, the resistivity is 1207 times the transport coupling, λ_tr, over the square of the plasma energy in eV, times 0.98 for how fully 300 K excites the phonons, and times 1.00 for the rest: the current favours the states that scatter least, and the bands change within kT of the Fermi level. The rise with temperature and the value at 77 K are by Ziman's formula, which at 77 K lay 10 to 80% above the full Boltzmann equation in our tests.", "The mean free path isn't scaled to the converged plasma energy, and its convergence with the mesh for the Fermi surface wasn't checked. With an eighth of the points on the mesh for the Fermi surface, the resistivity comes out within 1%, and the wire's differs by under 1%. The full mesh's density of states is within 3% of the converged one. The phonons' own mesh wasn't refined. The phonons were calculated directly at none of the wavevectors that would double the primitive cell, so an instability there could be missed."]}, "run_times": {"this_property": ["PBEsol single point (3 atoms, 5×5×5 k-mesh): 4 s on 4 vCPUs (Intel Xeon).", "PBEsol relaxation, 2 runs (3 atoms, 4 steps): 6 s (8×8×8 k-mesh) and 13 s (15×15×15 k-mesh) on 4 vCPUs (Intel Xeon).", "PBEsol+SOC DFPT electron–phonon coupling with its ground state, Boltzmann resistivity and Eliashberg equations (3 atoms, 9×9×9 k-mesh, 3×3×3 q-mesh, 26×26×26 fine k- and q-mesh): 7.6 min on 60 vCPUs (Intel Xeon).", "Together these used 7.7 vCPU-hours."]}}